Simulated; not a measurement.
{"formula": "BaPd2SnSb", "space_group": "P4/nmm", "property": "plasma frequency and Fermi velocity", "method": {"name": "r²SCAN", "program": "The DFT code and BoltzTraP2 26.3.1", "known_error": "In our tests on 28 metals, its plasma frequencies missed the measured ones by 13% in the median and were mostly too high, most of all in the magnets Fe and FeSn, at 1.7 and 2.6 times the measured."}, "notes": ["BoltzTraP2 interpolated the bands from 1440 irreducible k-points. The sums over the Fermi surface are at 300 K, without spin–orbit coupling. The plasma frequency is Drude's, unscreened. All electrons are taken to have one mean free path λ, which isn't calculated. Correlations that make electrons heavier are left out."], "structure": {"origin_choice": 2, "cell": {"a": 4.712, "c": 10.969}, "sites": [["Ba", "2c", 0.25, 0.25, 0.2434], ["Pd", "2a", 0.75, 0.25, 0], ["Pd", "2c", 0.25, 0.25, 0.6275], ["Sn", "2b", 0.75, 0.25, 0.5], ["Sb", "2c", 0.25, 0.25, 0.8767]], "relaxed_in": "r²SCAN", "starting_structure": "a calculated one from the Open Quantum Materials Database"}, "values": {"plasma_frequency_eV": 4.56, "rms_fermi_velocity_1e5_m_per_s": 6.2, "resistivity_times_mean_free_path_1e-16_ohm_m2": 15.3, "lowest_plasma_frequency_eV": 3.32, "highest_plasma_frequency_eV": 5.07, "resistivity_times_mean_free_path_along_best_axis_1e-16_ohm_m2": 12.6, "resistivity_times_mean_free_path_along_worst_axis_1e-16_ohm_m2": 26.8}, "ground_state": {"method": "r²SCAN", "program": "dft", "energy_above_hull_meV_per_atom": 0, "magnetic_order": "none"}, "notes_on_the_results": {"notes": ["The plasma frequency is 5.07 eV in the ab plane and 3.32 along c, with a root mean square of 4.56. On their own k-mesh, these sums have 0.51 states per eV and atom at the Fermi level.", "The resistivity times λ is 12.6 × 10⁻¹⁶ Ω m² in the ab plane and 26.8 along c, with a harmonic mean of 15.3."]}, "run_times": {"this_property": ["r²SCAN single point with band energies (10 atoms, 196 k-points, bands at 40 k-points): 21 s on 4 vCPUs (AMD EPYC).", "r²SCAN single point with band energies, 9 runs (10 atoms, 196 k-points): from 11 s (bands at 92 k-points) to 30 s (bands at 320 k-points) on 16 vCPUs, summing to 3.2 min.", "BoltzTraP2, band interpolation and Boltzmann transport, 5 runs (10 atoms, 7 bands): from 4 s (228 irreducible k-points) to 17 s (1,440 irreducible k-points) on 4 vCPUs (Intel Xeon), summing to 38 s.", "Together these used 56 vCPU-minutes."]}}